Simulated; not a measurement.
{"material": "amorphous SiO₂/largely crystalline HfO₂ with an oxide layer of 50% Mo and 50% Pr", "family": "dipole layers between amorphous silica and largely crystalline hafnia", "design": {"dopant": "Pr", "codopant": "Mo", "share": 50}, "added_cations_1e14_per_cm2": {"Mo": 3.63, "Pr": 3.63}, "method": "Learned potentials made this structure. NEP89 quenched the two films, and PET-MAD relaxed them, and then, with every mass set to 25 u, melted the middle of the stack at 5000 K, held it at 3200 K for 4.5 ps, cooled it to 1400 K in 9 ps and then to 100 K, and relaxed it. r²SCAN in our DFT code at 500 eV (PAW, Γ point, dipole correction) then relaxed it for up to 12 steps, towards 0.12 eV/Å. Atoms tagged 0 stayed where the potentials put them, and those tagged 2 moved as one body. The undoped stacks' and crystalline oxides' values were calculated beforehand in our DFT code, with the same PAW files. A threshold shift is the vacuum step of a blank, which is the same stack with a layer of HfO₂, less this stack's. The learned potential is poor for open 4f shells, so it melted La in place of Pr, and only the DFT relaxation tells the two apart. There Pr is trivalent, with its 4f electrons held in the core, so their levels are left out of the gap.", "check_against_measurements": "This method missed its check: for six elements, differences between mean shifts were 0.32 V off, where 0.25 was allowed and predicting no change gives 0.44. That supports a large change's direction, and not its size. The other quantities are unchecked. No measured shift was compared for Mo. No measured shift was compared for Pr.", "limits": "There is no silicon channel, gate metal or fixed charge, and the layer was put at the interface by hand. The potentials have no explicit long-range electrostatics. PET-MAD's energies favour large dipoles more than r²SCAN's do, so it probably exaggerates differences between layers. The slab's free faces can set its gap. The melt's height is fixed by an assumed volume for each oxide, which the added thickness mostly repeats.", "note": "This is one small glass. Its step scatters from glass to glass by 0.6 to 1.2 V, depending on the layer, so only the mean of many is a prediction. A state's shares are as our DFT code divides it among the atoms, and another division would give other shares.", "caution": "Some of these results are doubtful; see the notes after them.", "zero_of_the_shifts": "The blank only adds HfO₂ to HfO₂, which should shift nothing, yet its vacuum step lies 0.26 ± 0.05 V from that of the stack with no layer, for an unknown cause. So the zero of these shifts is unsure by about that much, and those from the blank were mostly more negative than the measured ones.", "threshold_shift_of_all_cells_V": {"mean": -0.447, "standard_error": 0.077, "cells": 127, "mean_from_the_stack_with_no_layer": -0.185}, "r2SCAN": {"vacuum_step_hafnia_less_silica_eV": -0.96, "slab_gap_eV": 1.801, "highest_filled_state_shares": {"Si": 0.0, "O": 0.94, "Hf": 0.06, "Pr": 0.0, "Mo": 0.0}, "lowest_empty_state_shares": {"Si": 0.01, "O": 0.37, "Hf": 0.01, "Pr": 0.0, "Mo": 0.61}, "threshold_shift_V": -0.281, "largest_force_left_eV_per_angstrom": 0.085, "dopants": {"Mo": {"effective_coordination_number": 4.18, "oxygen_bond_angstrom": 1.808, "share_of_its_oxygens_on_Si": 0.28, "share_of_its_oxygens_on_Hf": 0.5}, "Pr": {"effective_coordination_number": 5.96, "oxygen_bond_angstrom": 2.44, "share_of_its_oxygens_on_Si": 0.21, "share_of_its_oxygens_on_Hf": 0.71}}, "Si_O_Si_bridges": 41, "oxygens_on_one_Si": 14, "O_O_bonds": 0}, "structure_from_the_learned_potentials": {"cell_angstrom": [10.5, 10.5, 30.0], "elements": "Si Si O O O O Si Si O Si Si Si O O Si O O O O O Si Si Si O Si Si O O Si Si O Si O O O O O Si Si O O O O O O O O O O O Si O Si O O O Si O O O Si O O O O O O O O Si Si O O O O O Hf Hf Hf O O O Hf O O O O O Hf O Hf O Hf O O O O Hf O O Hf O Hf Hf Hf O O Hf Hf O Hf O O O O O Hf O O O O O Hf Hf Hf O Hf O Hf O O O O O O Hf O O O O O Hf O Hf O O O O Pr O Mo O O Pr O O O O O O O Mo Mo Pr O Pr O Mo O O", "tags": "11101110100010000010101010011111000100001110011001001010010111100110010111211111121212222121212112221222111211222212111221212112221111222222112111111111111111111111111111", "positions_angstrom": [[0.194, 0.199, 10.979], [8.144, 1.042, 9.242], [2.059, 5.766, 9.66], [2.651, 1.291, 7.276], [2.598, 5.288, 17.479], [9.078, 7.38, 15.423], [4.283, 9.5, 12.434], [8.625, 1.405, 6.167], [6.361, 6.608, 12.244], [2.862, 2.906, 7.207], [1.826, 6.92, 8.56], [10.411, 3.842, 6.117], [2.315, 3.698, 11.239], [6.499, 3.457, 7.44], [7.624, 4.631, 7.484], [4.256, 3.054, 6.285], [7.015, 5.874, 6.66], [8.949, 10.359, 5.744], [5.865, 9.102, 12.328], [7.37, 8.236, 5.618], [9.91, 8.762, 13.048], [3.783, 0.12, 7.314], [2.952, 4.444, 9.998], [3.461, 9.398, 6.283], [7.047, 8.047, 11.887], [7.291, 8.768, 8.825], [8.755, 1.414, 7.81], [0.093, 1.962, 14.75], [10.392, 2.768, 20.124], [8.086, 3.887, 10.363], [1.918, 0.093, 18.43], [7.271, 3.173, 13.252], [2.096, 7.242, 5.413], [6.136, 8.044, 7.935], [7.091, 1.838, 5.681], [1.576, 0.273, 10.156], [9.135, 4.276, 7.03], [0.604, 6.722, 5.901], [6.324, 7.329, 6.471], [3.176, 3.6, 8.665], [0.642, 7.863, 13.722], [7.228, 0.567, 18.863], [7.569, 2.382, 9.917], [7.843, 4.937, 9.048], [9.776, 2.42, 5.535], [7.38, 8.103, 10.302], [1.636, 8.348, 9.309], [1.421, 3.504, 6.7], [3.222, 7.095, 7.736], [9.625, 3.946, 10.768], [3.409, 7.758, 6.258], [8.639, 8.682, 7.866], [9.792, 1.19, 13.614], [4.869, 7.239, 5.749], [3.474, 9.149, 11.105], [10.0, 7.893, 5.636], [8.78, 8.806, 6.217], [0.069, 9.228, 11.643], [7.026, 10.352, 9.072], [7.232, 4.055, 11.831], [4.662, 1.573, 13.926], [9.58, 10.112, 13.913], [5.934, 2.265, 13.244], [5.224, 0.85, 7.089], [3.758, 9.966, 8.775], [4.107, 0.547, 12.805], [4.51, 4.817, 10.498], [0.204, 5.249, 5.28], [0.657, 6.54, 7.518], [2.602, 9.551, 9.82], [5.748, 2.313, 6.568], [9.373, 0.468, 10.129], [0.396, 4.026, 19.238], [5.01, 7.948, 19.74], [7.797, 2.566, 24.714], [6.696, 9.884, 21.083], [4.566, 4.097, 20.726], [4.298, 2.69, 17.934], [3.212, 7.923, 20.79], [3.428, 8.738, 13.612], [6.255, 2.33, 16.967], [2.547, 6.07, 24.708], [9.891, 7.576, 20.646], [10.238, 2.568, 24.657], [9.082, 9.289, 20.006], [7.799, 6.064, 24.71], [2.54, 9.569, 24.712], [10.192, 7.821, 22.701], [8.943, 7.818, 24.287], [6.882, 6.31, 17.087], [6.356, 9.565, 23.187], [3.503, 2.46, 19.825], [8.944, 0.815, 24.289], [1.148, 6.521, 21.007], [7.469, 4.312, 22.898], [5.263, 4.238, 18.857], [2.574, 7.727, 18.892], [3.69, 0.817, 24.287], [4.942, 0.816, 22.703], [7.472, 0.813, 22.901], [5.509, 9.862, 19.504], [4.943, 7.815, 22.7], [3.69, 7.818, 24.284], [3.693, 4.318, 24.289], [2.19, 0.666, 20.295], [7.343, 3.975, 14.64], [1.157, 2.36, 21.079], [1.107, 6.07, 23.181], [3.126, 4.264, 15.5], [6.105, 5.573, 20.994], [6.357, 6.064, 23.186], [7.47, 7.817, 22.899], [4.942, 4.316, 22.704], [10.194, 0.817, 22.702], [1.382, 9.39, 21.027], [10.239, 6.07, 24.654], [7.118, 4.393, 16.642], [3.441, 6.623, 15.243], [4.924, 4.356, 16.39], [2.22, 7.821, 22.893], [2.222, 0.82, 22.896], [3.514, 2.539, 14.45], [6.356, 2.563, 23.187], [8.305, 0.568, 20.456], [1.104, 9.57, 23.182], [6.262, 2.842, 21.044], [1.279, 8.754, 17.678], [10.234, 9.57, 24.657], [1.107, 2.569, 23.184], [2.545, 2.569, 24.713], [7.894, 0.276, 16.21], [6.098, 9.23, 17.457], [8.731, 6.072, 20.516], [7.919, 3.993, 18.419], [4.981, 9.565, 24.655], [8.944, 4.314, 24.285], [4.987, 2.565, 24.661], [4.989, 6.069, 24.66], [7.792, 9.566, 24.72], [2.221, 4.319, 22.898], [0.059, 7.268, 18.65], [7.615, 4.373, 20.315], [10.193, 4.315, 22.699], [1.527, 5.702, 19.085], [0.25, 1.262, 12.237], [9.365, 4.819, 16.238], [8.92, 2.77, 20.828], [2.602, 2.755, 16.872], [8.368, 8.314, 17.414], [2.56, 9.186, 16.045], [2.311, 7.896, 14.844], [8.524, 2.097, 13.156], [4.465, 4.739, 13.593], [4.7, 6.436, 17.942], [4.721, 0.717, 18.09], [10.186, 1.369, 19.286], [9.558, 5.488, 13.54], [5.255, 0.582, 15.17], [1.032, 7.24, 16.138], [8.441, 8.135, 12.714], [3.786, 9.975, 20.585], [10.118, 5.945, 15.121], [4.798, 5.619, 12.139], [0.532, 3.813, 12.495], [3.504, 6.687, 12.12], [0.448, 1.54, 17.016], [10.213, 9.759, 17.108], [6.266, 0.517, 16.718], [3.347, 5.704, 20.224], [1.332, 4.979, 14.715]]}, "structure_after_r2SCAN": {"cell_angstrom": [10.5, 10.5, 30.0], "elements": "Si Si O O O O Si Si O Si Si Si O O Si O O O O O Si Si Si O Si Si O O Si Si O Si O O O O O Si Si O O O O O O O O O O O Si O Si O O O Si O O O Si O O O O O O O O Si Si O O O O O Hf Hf Hf O O O Hf O O O O O Hf O Hf O Hf O O O O Hf O O Hf O Hf Hf Hf O O Hf Hf O Hf O O O O O Hf O O O O O Hf Hf Hf O Hf O Hf O O O O O O Hf O O O O O Hf O Hf O O O O Pr O Mo O O Pr O O O O O O O Mo Mo Pr O Pr O Mo O O", "tags": "11101110100010000010101010011111000100001110011001001010010111100110010111211111121212222121212112221222111211222212111221212112221111222222112111111111111111111111111111", "positions_angstrom": [[0.189, 0.241, 10.933], [8.13, 1.047, 9.235], [2.056, 5.771, 9.655], [2.651, 1.291, 7.276], [2.558, 5.299, 17.282], [9.072, 7.5, 15.271], [4.244, 9.562, 12.347], [8.625, 1.405, 6.167], [6.33, 6.693, 12.243], [2.862, 2.906, 7.207], [1.826, 6.92, 8.56], [10.411, 3.842, 6.117], [2.368, 3.733, 11.258], [6.499, 3.457, 7.44], [7.624, 4.631, 7.484], [4.256, 3.054, 6.285], [7.015, 5.874, 6.66], [8.949, 10.359, 5.744], [5.843, 9.202, 12.272], [7.37, 8.236, 5.618], [9.899, 8.83, 13.01], [3.783, 0.12, 7.314], [2.967, 4.46, 9.996], [3.461, 9.398, 6.283], [7.02, 8.124, 11.872], [7.291, 8.768, 8.825], [8.755, 1.414, 7.81], [-0.085, 2.166, 14.573], [10.206, 2.882, 19.812], [8.075, 3.888, 10.35], [1.764, 0.27, 18.286], [7.162, 3.158, 13.145], [2.096, 7.242, 5.413], [6.136, 8.044, 7.935], [7.091, 1.838, 5.681], [1.585, 0.296, 10.134], [9.135, 4.276, 7.03], [0.604, 6.722, 5.901], [6.324, 7.329, 6.471], [3.176, 3.6, 8.665], [0.647, 7.93, 13.645], [7.124, 0.449, 18.455], [7.548, 2.385, 9.897], [7.843, 4.937, 9.048], [9.776, 2.42, 5.535], [7.375, 8.108, 10.294], [1.605, 8.364, 9.264], [1.421, 3.504, 6.7], [3.222, 7.095, 7.736], [9.598, 3.919, 10.794], [3.409, 7.758, 6.258], [8.639, 8.682, 7.866], [9.669, 1.254, 13.5], [4.869, 7.239, 5.749], [3.447, 9.078, 11.054], [10.0, 7.893, 5.636], [8.78, 8.806, 6.217], [0.063, 9.28, 11.606], [7.026, 10.352, 9.072], [7.153, 4.078, 11.759], [4.405, 1.692, 13.708], [9.609, 10.185, 13.87], [5.745, 2.383, 13.171], [5.224, 0.85, 7.089], [3.758, 9.966, 8.775], [3.985, 0.631, 12.558], [4.521, 4.892, 10.445], [0.204, 5.249, 5.28], [0.657, 6.54, 7.518], [2.581, 9.55, 9.794], [5.748, 2.313, 6.568], [9.37, 0.464, 10.079], [0.302, 4.13, 18.96], [4.881, 7.966, 19.514], [7.647, 2.668, 24.434], [6.57, 10.006, 20.785], [4.426, 4.248, 20.464], [4.274, 2.786, 17.73], [3.063, 7.99, 20.537], [3.435, 8.825, 13.571], [6.19, 2.3, 16.739], [2.398, 6.172, 24.428], [9.729, 7.678, 20.378], [10.089, 2.67, 24.377], [8.974, 9.419, 19.73], [7.649, 6.166, 24.429], [2.391, 9.671, 24.432], [10.043, 7.923, 22.42], [8.794, 7.92, 24.007], [6.825, 6.41, 16.86], [6.207, 9.667, 22.907], [3.416, 2.588, 19.606], [8.795, 0.917, 24.009], [1.005, 6.636, 20.717], [7.32, 4.414, 22.617], [5.242, 4.375, 18.644], [2.447, 7.83, 18.621], [3.541, 0.919, 24.007], [4.793, 0.918, 22.422], [7.322, 0.915, 22.621], [5.371, 9.857, 19.23], [4.794, 7.917, 22.42], [3.541, 7.92, 24.004], [3.544, 4.42, 24.009], [2.169, 0.782, 20.135], [7.355, 3.973, 14.507], [0.955, 2.397, 20.762], [0.958, 6.172, 22.901], [3.083, 4.373, 15.325], [5.97, 5.695, 20.763], [6.207, 6.166, 22.906], [7.321, 7.919, 22.619], [4.793, 4.418, 22.424], [10.045, 0.919, 22.421], [1.26, 9.503, 20.765], [10.09, 6.172, 24.374], [7.055, 4.492, 16.458], [3.461, 6.761, 15.248], [4.894, 4.375, 16.207], [2.071, 7.923, 22.613], [2.072, 0.922, 22.616], [3.219, 2.678, 14.118], [6.206, 2.665, 22.907], [8.141, 0.688, 20.094], [0.955, 9.672, 22.902], [6.126, 2.937, 20.767], [1.102, 8.94, 17.518], [10.085, 9.672, 24.376], [0.958, 2.671, 22.904], [2.396, 2.671, 24.433], [7.522, 0.027, 15.77], [5.783, 9.2, 17.191], [8.589, 6.164, 20.255], [7.864, 4.018, 18.189], [4.832, 9.667, 24.374], [8.794, 4.416, 24.004], [4.838, 2.667, 24.381], [4.84, 6.171, 24.38], [7.643, 9.668, 24.44], [2.072, 4.421, 22.617], [-0.108, 7.432, 18.4], [7.459, 4.47, 20.064], [10.044, 4.417, 22.419], [1.397, 5.838, 18.787], [0.178, 1.342, 12.159], [9.351, 4.927, 16.083], [8.775, 2.892, 20.595], [2.608, 2.8, 16.638], [8.186, 8.559, 17.157], [2.436, 9.366, 15.914], [2.289, 8.003, 14.791], [8.304, 1.972, 13.02], [4.49, 4.819, 13.568], [4.608, 6.556, 17.673], [4.577, 0.79, 17.908], [9.859, 1.58, 18.882], [9.543, 5.564, 13.396], [4.866, 0.7, 15.0], [1.024, 7.317, 16.053], [8.411, 8.242, 12.687], [3.696, 10.009, 20.357], [10.085, 6.056, 14.97], [4.79, 5.681, 12.098], [0.552, 3.813, 12.511], [3.478, 6.724, 12.105], [0.451, 1.718, 16.817], [10.103, 9.964, 16.834], [6.002, 0.509, 16.445], [3.199, 5.814, 19.957], [1.328, 5.12, 14.55]]}, "notes_on_the_results": {"known_limit": "Where our DFT code holds a lanthanide's 4f shell in the core, it uses pslibrary's PAW files with an added f projector. That projector was set by agreement with VASP, so a repeat in VASP isn't wholly independent. "}, "run_times": ["melt and quench of 2 cells with the learned potential PET-MAD, 64 runs (170 atoms): 4,188 to 8,327 s each on 4 vCPUs (AMD EPYC).", "r²SCAN relaxation in our DFT code, 128 runs (170 atoms): 178 to 1,289 s each on 16 vCPUs (AMD EPYC, Intel Xeon).", "HSE06 single point in our DFT code, 4 runs (170 atoms): 519 to 1,327 s each on 16 vCPUs (AMD EPYC, Intel Xeon)."]}